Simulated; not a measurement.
{"formula": "Ti8C4O3N", "space_group": "R-3m", "property": "orbital make-up of the electronic states", "method": {"name": "r²SCAN, with Löwdin's projections of the states", "program": "our DFT code", "known_error": "In our tests on 61 crystals, our DFT code and VASP agreed within 0.05 eV on a centre and 1 point on a share nine times in ten, but another choice of orbitals often changes a share by 10 to 60% of itself, and typically moves a centre by 0.1 eV, or by 0.3 for an early metal's d and 0.7 for a metal's p."}, "notes": ["Our DFT code projects the states on free atoms' orbitals, made orthogonal by Löwdin's method, and our own script averages over energy, so counts and shares are approximate.", "A shell's centre is the mean energy of the middle 80% of its filled states, over all its element's atoms, and its marks are the means around their 10% and 90% points. Its count includes its share of the bonds, so a formally empty shell has one too.", "What a shell has below the lowest energy that is counted, as in the 2s bands of N, O and F, is left out, so its count can be short.", "Energies are from the Fermi level, and states are counted down to −12 eV. A shell may have gaps between its marks, so its centre is a mean and needn't be a level. Weight in a distant band can pull a mark far out, and the centre too.", "Densities of states are of both spins, and are converged to about 5%, except beside narrow peaks and in dips. Those at the Fermi level are averaged over about 0.1 eV, so beside a steep edge they take in its tail.", "The rest of the states lies in shells that aren't named, such as most elements' outer s, or in no orbital, as between the atoms. Most metals' empty p shells aren't projected on, so their neighbours' counts and shares take in part of that weight."], "structure": {"cell": {"a": 6.051, "c": 15.03}, "sites": [["Ti", "6c", 0, 0, 0.2571], ["Ti", "18h", 0.1628, 0.8372, 0.5885], ["C", "3a", 0, 0, 0], ["C", "9e", 0.5, 0, 0], ["O", "9d", 0.5, 0, 0.5], ["N", "3b", 0, 0, 0.5]], "relaxed_in": "r²SCAN", "starting_structure": "a calculated one from the Alexandria database"}, "values": {"filled_shells": {"Ti 3d": {"electrons_per_atom": 2.6, "centre_eV": -3.69, "lower_mark_eV": -8.1, "upper_mark_eV": -0.4}, "C 2p": {"electrons_per_atom": 3.4, "centre_eV": -4.0, "lower_mark_eV": -5.7, "upper_mark_eV": -2.8}, "O 2p": {"electrons_per_atom": 5.0, "centre_eV": -6.72, "lower_mark_eV": -7.7, "upper_mark_eV": -4.6}, "N 2p": {"electrons_per_atom": 4.2, "centre_eV": -5.01, "lower_mark_eV": -6.5, "upper_mark_eV": -3.0}}, "states_at_the_fermi_level_per_eV_per_atom": 0.37, "mean_states_per_eV_per_atom_in_ranges_from_the_fermi_level": {"−1.5 to 0 eV": 0.26, "−0.3 to 0 eV": 0.37, "0 to 0.3 eV": 0.38, "0 to 1.5 eV": 0.53}, "shares_at_the_fermi_level_percent": {"Ti 3d": 87, "O 2p": 5, "C 2p": 4, "N 2p": 2, "the rest": 2}, "states_at_the_fermi_level_per_eV_per_atom_of_its_element": {"Ti 3d": 0.65, "C 2p": 0.065, "O 2p": 0.092, "N 2p": 0.11}}, "ground_state": {"method": "r²SCAN", "program": "our DFT code", "energy_above_hull_meV_per_atom": 5, "magnetic_order": "none"}, "notes_on_the_results": {"notes": ["Within 1.5 eV of the Fermi level the density of states, per eV and atom and averaged over about 0.1 eV, is highest (1.02) at the upper end of that range. Within 1.5 eV of the Fermi level it is lowest (0.12) at the lower end of that range."]}, "run_times": {"this_property": ["Our DFT code, r²SCAN single point with density of states (16 atoms, 7×7×7 k-mesh, 13×13×13 k-mesh for the density of states): 20 s on 16 vCPUs (AMD EPYC)."]}}